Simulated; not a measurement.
{"formula": "Sr2TiF7", "space_group": "P2_1/c", "property": "refractive index and optical absorption", "method": {"name": "r²SCAN+U by independent particles, moved to HSE06's gap, without excitons, local fields, phonons or spin–orbit coupling", "program": "dft", "known_error": "We have no test on magnets, and in our tests on 54 other crystals with direct gaps over 1.2 eV, it missed the refractive index measured below the gap by 3% on average."}, "notes": ["In a magnet one shift for all transitions is crude, and those within an ion's own shell, which colour many such crystals, are missing.", "The onsets share the error of HSE06's gap. In our tests on 44 magnetic insulators of 3d metals, HSE06 missed the measured gap, mostly an edge of absorption, by 0.7 eV on average, and was usually too wide.", "The remaining notes are on the crystal's structure and ground state.", "In our tests on five chlorides and bromides, the gap in r²SCAN with a U was up to 1.5 eV too narrow. We have tested no fluoride, whose gap may be several eV too narrow.", "r²SCAN+U can choose the wrong magnetic order, or give one to a crystal that really has none.", "A U can give moments to a compound with one d electron that really has none, as it does the metal SrVO₃, and VO₂, whose ions really pair."], "caution": "The crystal's structure or ground state is in some doubt; see the notes after the results.", "values": {"refractive_index_at_long_wavelengths": 1.53, "electronic_permittivity": 2.35, "refractive_index_at_589_nm": 1.54, "birefringence_at_long_wavelengths": 0.005, "birefringence_at_589_nm": 0.005, "abbe_number": 77, "onset_of_direct_absorption_at_1_per_μm_eV": 5.45, "onset_above_band_gap_eV": 2.18, "onset_of_direct_absorption_at_10_per_μm_eV": 7.96, "direct_absorption_at_589_nm_per_μm": 0, "efficiency_of_an_ideal_solar_cell_0.5_μm_thick_by_direct_absorption_percent": 0.3}, "structure": {"cell": {"a": 5.4, "b": 12.13, "c": 8.18, "beta": 90.2}, "sites": [["Sr", "4e", 0.235, 0.0613, 0.3233], ["Sr", "4e", 0.2362, 0.721, 0.4464], ["Ti", "4e", 0.2818, 0.1245, 0.7865], ["F", "4e", 0.016, 0.2462, 0.305], ["F", "4e", 0.0171, 0.1042, 0.5932], ["F", "4e", 0.2026, 0.138, 0.023], ["F", "4e", 0.2098, 0.5372, 0.2815], ["F", "4e", 0.3863, 0.573, 0.6247], ["F", "4e", 0.4843, 0.2326, 0.2977], ["F", "4e", 0.4863, 0.1044, 0.5787]], "relaxed_in": "r²SCAN+U (U = 1.4 eV on Ti)", "starting_structure": "a guess, made by putting other elements into another crystal's structure, and relaxing or resizing it with learned potentials"}, "ground_state": {"method": "r²SCAN+U", "program": "dft", "energy_above_hull_meV_per_atom": 0, "magnetic_order": "ferromagnetic", "kind_of_order_is_decided_in_this_method": false}, "notes_on_the_results": {"notes": ["Every transition is moved up by 1.29 eV, which makes the least direct gap 3.27 eV, as in HSE06. That is also its band gap.", "The transition across r²SCAN+U's least direct gap, at Γ, is forbidden or nearly so: its Kane energy 2|p|²/m is under 0.01 eV. No transition at that point up to 3.0 eV higher has a mean Kane energy of 1 eV.", "Direct absorption that is under 1 per μm, but can still matter in a thick piece, begins at the least direct gap of 3.27 eV.", "Some polarisation reaches 1 per μm at 3.30 eV, and each has done so by 7.34 eV. But they don't all reach it at once until 7.52 eV.", "The remaining notes are on the crystal's structure and ground state.", "The magnetic order is undecided, since the lowest states are too close to rank with confidence."]}, "run_times": {"this_property": ["HSE06 single point with band energies (40 atoms, 16 k-points, bands at 4 k-points, spin-polarised): 78 s on 32 vCPUs (AMD EPYC).", "r²SCAN+U single point with independent-particle optics (40 atoms, 84 k-points, 340 bands, k·p interpolation between the k-points, spin-polarised): 2.9 min on 16 vCPUs (AMD EPYC).", "r²SCAN+U single point with independent-particle optics (40 atoms, 84 k-points, 1 k-point for the optics, 116 empty bands, spin-polarised): 2.3 min on 16 vCPUs (AMD EPYC).", "Together these used 2.1 vCPU-hours."]}}